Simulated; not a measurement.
{"formula": "InGaSe3", "space_group": "Cc", "property": "spin–orbit splittings at the band edges", "method": {"name": "r²SCAN with spin–orbit coupling", "program": "dft", "known_error": "In our tests on 11 semiconductors with no atom heavier than tellurium, r²SCAN's split-off energies were typically 5% under the measured ones (in Carrier and Wei, arXiv:cond-mat/0403409), while its gaps are usually too narrow, and its spin splittings have had only one test against measurement (Sakano et al., arXiv:1205.3005)."}, "notes": ["The bands, and so the gap, were made self-consistent with spin–orbit coupling, with no atom moved.", "The remaining notes are on the crystal's structure and ground state.", "The gap in r²SCAN+rVV10 is typically 20 to 30% too narrow, by our tests."], "caution": "Some of these results are doubtful; see the notes after them.", "structure": {"cell": {"a": 6.913, "b": 11.931, "c": 6.947, "beta": 110.93}, "sites": [["In", "4a", 0, 0.0896, 0], ["Ga", "4a", 0.0278, 0.253, 0.4988], ["Se", "4a", 0.1101, 0.4147, 0.3536], ["Se", "4a", 0.1479, 0.269, 0.8776], ["Se", "4a", 0.1769, 0.0862, 0.4027]], "relaxed_in": "r²SCAN+rVV10", "starting_structure": "a calculated one from the Open Quantum Materials Database"}, "values": {"r²SCAN_gap_without_the_coupling_eV": 1.31, "r²SCAN_gap_with_the_coupling_eV": 1.27, "valence_top_at": "Γ", "conduction_bottom_at": "Γ", "valence_spin_splitting_meV": 0, "valence_spin_splitting_coefficient_α_eV_Å": 0.15, "conduction_spin_splitting_meV": 0, "conduction_spin_splitting_coefficient_α_eV_Å": 0.11}, "ground_state": {"method": "r²SCAN+rVV10", "program": "dft", "energy_above_hull_meV_per_atom": 17, "magnetic_order": "none"}, "notes_on_the_results": {"notes": ["Without the coupling, the valence edge at Γ has three levels within 439 meV. With it, the second pair of levels there lies 223 meV lower than the first, and the third 519 meV lower. The closest fit to one threefold level has a split-off energy of 244 meV. That doesn't count as a value, since levels so far apart may be unrelated, and fit by chance.", "Without the coupling, the conduction edge isn't a threefold level that lies clear of the other bands, so it gets no split-off energy.", "Spins at the valence edge: the band's two branches lie within 1 meV of each other. Near Γ they part by 2αk, with a linear coefficient α of 0.15 eV Å along [1 0 3] and next to nothing across it. The spins keep mostly to one axis, along [0 1 0]. Their component along it makes up 93% of their squared length, with each direction of k weighted by its splitting squared. Rashba's pattern makes up 75% of the spins' squared length, with the same weights.", "Spins at the conduction edge: the band's two branches lie within 1 meV of each other. Near Γ they part by 2αk, with a linear coefficient α of 0.11 eV Å along [2 0 3], 0.07 along [0 1 0], and next to nothing at right angles to both. The spins mix Rashba's pattern with Dresselhaus's. Their component along any one axis makes up at most 69% of their squared length, with each direction of k weighted by its splitting squared. Rashba's pattern makes up 31% of the spins' squared length, with the same weights.", "The remaining notes are on the crystal's structure and ground state.", "The crystal lies 17 meV per atom above another structure of this formula, one from the Materials Project in space group P6_1."]}, "run_times": {"this_property": ["r²SCAN single point, 2 runs (10 atoms): 10 s (32 k-points) and 26 s (160 k-points) on 4 vCPUs (AMD EPYC).", "r²SCAN single point with band energies, 2 runs (10 atoms, 32 k-points): 9 s (bands at 5 k-points) and 24 s (bands at 68 k-points) on 4 vCPUs (AMD EPYC).", "r²SCAN+SOC single point with band energies (10 atoms, 32 k-points, with a search for the band edges over many further k-points): 45 s on 16 vCPUs (AMD EPYC).", "Together these used 17 vCPU-minutes."]}}